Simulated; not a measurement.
{"step": "Ti(CH3)(NH)Cl3* → Ti(CH3)Cl3* + NH*", "face": "TiN(100)", "about": "Part of a network of reactions for the thermal atomic layer deposition of TiN on itself. The slab was cut from the crystal at rev-vdW-DF2's lattice (a = 4.230 Å), and is 6.4 Å thick, with its lowest 50% of atoms held and N and Ti outermost. In rev-vdW-DF2 it had the lowest surface energy of 6 endings with the film's own formula, of 6 low-index faces that aren't polar, each in its smallest cell. In rev-vdW-DF2's tests of this slab with Cl, CO and an adatom, a finer k-mesh than the energies' moved an energy of adsorption by up to 0.03 eV (1.4%), a wider cell (where the site was the same) by 0.010 eV (0.5%), and more held layers by 0.12 eV (6.2%), where the percentages are of those energies' mean size. Its low work function can bring the program's warning of density in the vacuum, but 7.5 Å more vacuum moved the energies of NH₃, NH₂ and Br by under 0.001 eV (0.1% of their binding). Vibrations are taken on a rigid slab, so by the reduced mass the stretch of a bond to one of its N, other than H's, can be a quarter or more too low.", "method": "Plane-wave PAW DFT in our DFT code. rev-vdW-DF2 made the structures and vibrations, from starts that learned potentials proposed, and r²SCAN+rVV10, optB88-vdW and RPBE are single points on those structures. optB88-vdW is close kin to rev-vdW-DF2, so their agreement shows little, and RPBE has no dispersion, so it binds large fragments too weakly. A star marks what is adsorbed. Each fragment is alone in its cell on a clean face, where a film that grows is crowded and rough. Energies are electronic, with no zero-point energy unless they say so. The slab is Ti48N48, with its lowest 48 atoms held, in a cell of 1.07 nm² by 25 Å, with a dipole correction. Its k-mesh is 2×2 shifted for structures and 3×3 for energies, which are extrapolated from a Gaussian smearing of 0.2 eV. Each energy had a search for lower electronic states. rev-vdW-DF2's also tested for a magnet, and the other methods have spin only where it found one. Wavenumbers are with the slab held still, so by the reduced mass the stretch of a bond to one of its atoms is too low, by up to about half where that atom is much the lighter. Reactants and products are each at their lowest found, and apart, from runs that aren't among those timed here. For a metal complex that any cycle doses, a whole silane, H2, O2, O3 and N2O, that is only among the forms in which it lands from the gas. Atoms count as bonded within 1.22 times the sum of their covalent radii plus 0.1 Å, and hollows of different stacking aren't told apart.", "search": "The learned potential PET-MAD began 18 scans and 40 guesses with the bonds half made, and refined the lowest, which it also tried at 24 other places. Another learned potential climbed from 32 copies of the lowest tops. DFT tried 1 of the lowest paths, and a lower one may exist. Moves between sites and conformers are taken to be faster than the step. One calculator jumped between all these structures, which is the likely cause of any warning on its trajectory's energy.", "known_errors": ["Against 15 barriers of small molecules on Ru, Rh, Ir and NiAl, derived from measurements (three are those of functionals that match molecular beams, one of them RPBE), the mean absolute error was 0.41 eV (46% of the mean size) in rev-vdW-DF2, 0.50 (55%) in r²SCAN+rVV10, 0.35 (39%) in optB88-vdW and 0.16 (18%) in RPBE. On average rev-vdW-DF2 put the 7 from the gas 0.56 eV (77%) too low, the 5 splittings on the surface 0.29 eV (31%) too low and the 3 recombinations 0.28 eV (22%) too high. In rev-vdW-DF2, 29 differences between them of over 0.2 eV (0.87 on average) were 58% off, and 86% had the right sign. So rev-vdW-DF2 missed our pass mark (0.2 eV and 25%, with differences under 50% off and 85% right in sign). RPBE met it. Trends between faces are barely tested. No measured case had a halogen, a precursor or a large ligand, or was on Mo or a silicide.", "In all 26 whole reactions that were checked against tabulated enthalpies (of metal halides, carbonyls and RuO₄), all four methods put the way from the gaseous precursor to the film too far uphill, by a mean 1.6 to 1.9 eV a molecule (47% to 57% of the mean size). Their spread doesn't show this error, and how it's shared among the steps is unknown.", "A random 162 steps were searched again on PET-MAD alone, about three times as hard and from another seed. In rev-vdW-DF2 its top was over 0.1 eV lower (about 14% of a typical barrier) in 24, and that much higher in 11. Only 10 of the lower ones were converged saddles that lead to the products, and those were at most 0.5 eV lower.", "As a test of the program alone, VASP made r²SCAN+rVV10 single points on the same structures for 1099 steps of smaller fragments without spin. Its barriers differed from our DFT code's by a mean 0.004 eV (0.6% of their mean size), and by at most 0.03."], "outcome": "The top is a saddle that was converged on DFT's forces, with a negative curvature along its mode. DFT relaxations from its two sides gave the structures before and after it. Those could stop at 0.05 eV/Å, so either may be a shelf and no true minimum.", "top_above_the_reactants_eV": {"rev-vdW-DF2": 1.95, "r²SCAN+rVV10": 2.09, "optB88-vdW": 1.96, "RPBE": 2.05, "range": "0.14 eV, 7% of their mean size (0.14 eV without RPBE)"}, "reaction_energy_eV": {"rev-vdW-DF2": 0.48, "r²SCAN+rVV10": 0.51, "optB88-vdW": 0.46, "RPBE": 0.51, "range": "0.05 eV, 10% of their mean size (0.05 eV without RPBE)", "signs": "agree"}, "rates": {"about": "By transition-state theory, at kT/h over the highest in free energy of the top and the two sides, with no tunnelling, diffusion or count of equivalent paths. Where two fragments meet, a constant is per site, and is to be multiplied by both coverages. The adsorbate's atoms vibrate harmonically on a rigid slab, with imaginary modes and those under 50 cm⁻¹ raised to that, which understates the entropy of what is loosely bound.", "°C": [200, 300, 400], "forward": {"rev-vdW-DF2_zero_point_change_to_the_top_eV": 0.0, "rev-vdW-DF2_prefactor_over_the_top_at_300_°C_per_s": "1.2e+12", "log10_rate_constant_per_s": {"rev-vdW-DF2": [-8.7, -5.1, -2.5], "r²SCAN+rVV10": [-10.1, -6.3, -3.5], "optB88-vdW": [-8.8, -5.1, -2.6], "RPBE": [-9.7, -5.9, -3.3], "range": [1.4, 1.2, 1.0], "range_without_RPBE": [1.4, 1.2, 1.0]}}, "backward": {"rev-vdW-DF2_zero_point_change_to_the_top_eV": -0.01, "rev-vdW-DF2_prefactor_over_the_top_at_300_°C_per_s": "4.0e+12", "log10_rate_constant_per_s": {"rev-vdW-DF2": [-3.0, -0.3, 1.6], "r²SCAN+rVV10": [-4.1, -1.2, 0.9], "optB88-vdW": [-3.3, -0.5, 1.4], "RPBE": [-3.7, -0.8, 1.2], "range": [1.1, 0.9, 0.7], "range_without_RPBE": [1.1, 0.9, 0.7]}}}, "in_rev-vdW-DF2": {"apart": {"Ti(CH3)(NH)Cl3*": "Ti to 1 N and 4 Ti; Cl to 1 Ti (×3); N to 1 Ti", "Ti(CH3)Cl3*": "Ti to 1 N and 4 Ti; C to 1 Ti; Cl to 1 Ti (×3)", "NH*": "N to 1 Ti"}, "along_the_path": {"before": {"eV_against_the_top_on_the_structures_mesh": -1.98, "parting_Ti1–N9_Å": 1.86, "bonded": "Ti to 1 N and 4 Ti; Cl to 1 Ti (×3); N to 1 Ti"}, "top": {"eV_against_the_top_on_the_structures_mesh": 0.0, "parting_Ti1–N9_Å": 3.09, "bonded": "Ti to 1 N and 4 Ti; Cl to 1 Ti (×3); N to 2 Ti"}, "after": {"eV_against_the_top_on_the_structures_mesh": -0.08, "parting_Ti1–N9_Å": 3.77, "bonded": "Ti to 1 N and 4 Ti; Cl to 1 Ti (×3); N to 2 Ti"}}, "at_the_top": {"bonds_to_the_slab_Å": {"Ti1–N(s)": [2.09], "Ti1–Ti(s)": [3.01, 3.06, 3.17, 3.19], "Cl6–Ti(s)": [2.52], "Cl7–Ti(s)": [2.46], "Cl8–Ti(s)": [2.49], "N9–Ti(s)": [1.96, 2.16]}, "own_bonds_Å": {"Ti1–C2": 2.12, "Ti1–Cl6": 2.38, "Ti1–Cl7": 2.43, "Ti1–Cl8": 2.37}, "bader_charge_e": -1.43, "bader_charges_e": {"Ti1": 1.76, "C2": -0.4, "Cl6": -0.64, "Cl7": -0.65, "Cl8": -0.63, "N9": -1.18}, "work_function_eV": {"clean": 3.17, "with_it": 4.54}, "d_band_centre_of_the_bonded_atoms_when_clean_eV": 0.79, "largest_move_of_a_slab_atom_Å": 0.27, "wavenumbers_cm-1": "60i 78 84 97 115 158 162 179 183 195 201 236 247 261 297 313 323 433 512 533 588 618 752 1089 1358 1386 2886 3000 3051 3268", "structure_Å": "Ti1 0.00 0.00 2.23; C2 1.16 0.33 3.97; H3 0.35 0.36 4.73; H4 1.84 -0.50 4.20; H5 1.70 1.29 4.00; Cl6 -2.33 -0.39 2.50; Cl7 -0.49 2.37 2.46; Cl8 0.37 -2.33 2.44; N9 3.02 -0.24 1.60; H10 3.46 0.45 2.22; Ti(s) 2.04 0.51 0.07; Ti(s) -2.25 -0.33 -0.02; Ti(s) 0.28 -2.05 -0.04; Ti(s) -0.54 2.20 0.01; N(s) -0.09 0.08 0.14; Ti(s) 4.31 -1.10 0.09"}}, "run_times": ["a search for a fragment's poses with the learned potential PET-MAD (106 atoms): 955 s on 16 vCPUs (AMD EPYC).", "a search for a step's saddles with the learned potential PET-MAD (106 atoms): 1,924 s on 16 vCPUs (Intel Xeon).", "rev-vdW-DF2 search for a saddle and its ends in our DFT code, with the learned potential PET-MAD choosing the steps (106 atoms): 1,416 s on 16 vCPUs (Intel Xeon).", "rev-vdW-DF2 relaxation of a slab in our DFT code (96 atoms): 72 s on 16 vCPUs (Intel Xeon).", "rev-vdW-DF2 single point on a slab in our DFT code, with a search for lower electronic states, 3 runs (96 to 106 atoms): 53 to 698 s each on 16 vCPUs (AMD EPYC, Intel Xeon).", "r²SCAN+rVV10 single point on a slab in our DFT code, with a search for lower electronic states, 2 runs (96 to 106 atoms): 141 to 511 s each on 16 vCPUs (AMD EPYC, Intel Xeon).", "optB88-vdW single point on a slab in our DFT code, with a search for lower electronic states, 2 runs (96 to 106 atoms): 53 to 148 s each on 16 vCPUs (AMD EPYC, Intel Xeon).", "RPBE single point on a slab in our DFT code, with a search for lower electronic states, 2 runs (96 to 106 atoms): 125 to 171 s each on 16 vCPUs (Intel Xeon).", "searches for saddles and their ends with a learned potential, and not DFT (106 atoms): 21 s on one shared H100.", "rev-vdW-DF2 force constants of an adsorbate by finite differences in our DFT code, 2 runs (106 atoms): 594 to 1,080 s each on 16 vCPUs (Intel Xeon)."]}